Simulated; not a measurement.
{"material": "amorphous SiO₂/largely crystalline HfO₂ with an oxide layer of 50% Ba and 50% Bi", "family": "dipole layers between amorphous silica and largely crystalline hafnia", "design": {"dopant": "Ba", "codopant": "Bi", "share": 50}, "added_cations_1e14_per_cm2": {"Ba": 3.63, "Bi": 3.63}, "method": "Learned potentials made this structure. NEP89 quenched the two films, and PET-MAD relaxed them, and then, with every mass set to 25 u, melted the middle of the stack at 5000 K, held it at 3200 K for 4.5 ps, cooled it to 1400 K in 9 ps and then to 100 K, and relaxed it. r²SCAN at 500 eV (PAW, Γ point, dipole correction) then relaxed it for up to 12 steps, towards 0.12 eV/Å. Atoms tagged 0 stayed where the potentials put them, and those tagged 2 moved as one body. The undoped stacks' and crystalline oxides' values were calculated beforehand in the DFT code, with the same PAW files. A threshold shift is the vacuum step of a blank, which is the same stack with a layer of HfO₂, less this stack's.", "check_against_measurements": "This method missed its check: for six elements, differences between mean shifts were 0.32 V off, where 0.25 was allowed and predicting no change gives 0.44. That supports a large change's direction, and not its size. The other quantities are unchecked. No measured shift was compared for Ba. No measured shift was compared for Bi.", "limits": "There is no silicon channel, gate metal or fixed charge, and the layer was put at the interface by hand. The potentials have no explicit long-range electrostatics. PET-MAD's energies favour large dipoles more than r²SCAN's do, so it probably exaggerates differences between layers. The slab's free faces can set its gap. The melt's height is fixed by an assumed volume for each oxide, which the added thickness mostly repeats.", "note": "This is one small glass. Its step scatters from glass to glass by 0.6 to 1.2 V, depending on the layer, so only the mean of many is a prediction. A state's shares are as the DFT code divides it among the atoms, and another division would give other shares.", "zero_of_the_shifts": "The blank only adds HfO₂ to HfO₂, which should shift nothing, yet its vacuum step lies 0.26 ± 0.05 V from that of the stack with no layer, for an unknown cause. So the zero of these shifts is unsure by about that much, and those from the blank were mostly more negative than the measured ones.", "threshold_shift_of_all_cells_V": {"mean": -1.156, "standard_error": 0.077, "cells": 127, "mean_from_the_stack_with_no_layer": -0.893}, "r2SCAN": {"vacuum_step_hafnia_less_silica_eV": -0.043, "slab_gap_eV": 3.182, "highest_filled_state_shares": {"O": 0.8, "Si": 0.0, "Hf": 0.04, "Ba": 0.01, "Bi": 0.15}, "lowest_empty_state_shares": {"O": 0.43, "Si": 0.01, "Hf": 0.06, "Ba": 0.01, "Bi": 0.49}, "threshold_shift_V": -1.128, "largest_force_left_eV_per_angstrom": 0.114, "dopants": {"Ba": {"effective_coordination_number": 6.32, "oxygen_bond_angstrom": 2.751, "share_of_its_oxygens_on_Si": 0.45, "share_of_its_oxygens_on_Hf": 0.64}, "Bi": {"effective_coordination_number": 3.35, "oxygen_bond_angstrom": 2.172, "share_of_its_oxygens_on_Si": 0.14, "share_of_its_oxygens_on_Hf": 0.79}}, "Si_O_Si_bridges": 45, "oxygens_on_one_Si": 6, "O_O_bonds": 0}, "structure_from_the_learned_potentials": {"cell_angstrom": [10.5, 10.5, 30.0], "elements": "O O O O O Si Si O O O O O O O Si O O Si O O O Si Si Si Si O O Si O O O Si O Si O O O O O O O Si O O O Si O Si O O Si Si O O Si O Si O O Si Si O O O Si O Si O O Si O Si Hf Hf Hf Hf Hf O O O O Hf O O Hf O Hf Hf Hf O O O O Hf O Hf O O O O O O O O O O O O O O O Hf Hf O Hf O Hf O O O Hf O Hf O O O O Hf O Hf O Hf Hf Hf O O O O O O O O O Hf O O O Ba Ba O Bi O O O Bi O Ba Bi O Ba O Bi", "tags": "111011110011111000011110100010110000011011011000010000010010110001100001212121212122212122111222111222212211211212212212111122111111212212212211111111111111111111", "positions_angstrom": [[4.811, 9.456, 12.111], [2.706, 7.38, 10.501], [2.214, 4.816, 10.254], [6.349, 4.383, 5.937], [6.988, 9.03, 9.403], [6.146, 8.697, 12.637], [1.912, 6.151, 11.194], [5.891, 7.177, 12.002], [3.03, 7.819, 6.289], [0.044, 4.913, 8.667], [9.377, 0.067, 10.272], [9.704, 4.715, 12.455], [8.058, 2.703, 12.273], [6.408, 4.726, 11.607], [3.22, 9.81, 12.234], [4.617, 9.996, 6.457], [5.6, 1.878, 5.943], [1.66, 4.864, 8.723], [2.139, 3.711, 7.691], [2.168, 6.073, 12.772], [7.54, 9.343, 11.911], [6.658, 3.103, 11.593], [2.494, 8.714, 9.617], [7.954, 4.515, 6.201], [6.771, 6.21, 11.054], [3.749, 8.804, 8.638], [10.024, 2.492, 7.623], [2.183, 3.877, 6.07], [6.572, 2.687, 10.049], [4.959, 3.397, 8.016], [2.382, 8.966, 13.297], [9.729, 6.315, 12.065], [3.728, 3.622, 5.64], [8.817, 10.15, 6.337], [9.662, 0.844, 5.605], [1.021, 2.878, 5.475], [1.15, 9.013, 8.636], [3.09, 3.402, 12.633], [6.427, 6.451, 9.501], [2.187, 6.271, 8.128], [0.352, 6.458, 10.932], [3.91, 2.206, 11.948], [5.723, 0.973, 8.416], [9.422, 8.305, 9.913], [2.494, 9.867, 10.752], [6.803, 7.678, 8.488], [1.872, 5.429, 5.662], [10.202, 9.527, 9.119], [5.679, 7.827, 7.319], [3.264, 0.892, 12.614], [5.149, 3.364, 6.388], [10.038, 2.383, 5.995], [9.385, 9.998, 7.838], [8.171, 4.303, 7.816], [5.798, 0.552, 6.834], [4.048, 2.162, 10.296], [9.48, 3.697, 8.564], [8.848, 3.365, 5.455], [0.176, 2.339, 12.274], [4.233, 8.568, 7.124], [8.228, 9.325, 10.432], [8.288, 6.544, 11.379], [7.244, 10.468, 6.454], [8.555, 5.945, 5.684], [9.135, 7.288, 6.404], [9.286, 3.293, 10.114], [5.252, 2.308, 9.189], [8.223, 7.359, 7.763], [0.26, 7.228, 6.581], [1.817, 6.752, 6.617], [8.934, 8.699, 5.602], [9.504, 3.266, 11.717], [0.914, 1.377, 24.109], [1.369, 7.392, 14.434], [3.508, 3.128, 23.024], [9.289, 8.284, 19.882], [8.756, 6.627, 23.001], [8.876, 3.265, 20.811], [2.392, 4.876, 22.728], [6.721, 9.086, 17.32], [7.637, 4.878, 22.716], [4.644, 4.705, 20.357], [4.879, 3.132, 24.498], [7.321, 10.122, 24.534], [6.173, 1.376, 24.12], [9.123, 10.158, 20.862], [3.509, 6.629, 23.021], [7.456, 0.438, 17.641], [8.754, 10.127, 23.0], [2.065, 3.125, 24.545], [0.493, 4.877, 19.179], [6.174, 0.481, 19.373], [3.073, 6.322, 20.799], [6.174, 4.877, 24.118], [10.123, 3.127, 24.476], [0.918, 4.875, 24.111], [9.708, 9.14, 18.177], [6.171, 1.721, 16.908], [0.242, 6.226, 15.714], [4.918, 1.384, 22.539], [4.919, 8.378, 22.537], [7.322, 6.628, 24.532], [2.064, 6.628, 24.538], [2.092, 4.218, 16.439], [7.638, 8.377, 22.713], [10.165, 1.381, 22.519], [8.99, 1.419, 18.493], [3.124, 6.822, 15.228], [10.166, 8.381, 22.521], [6.238, 3.566, 19.699], [3.566, 10.112, 20.858], [6.175, 8.375, 24.116], [3.559, 5.614, 16.879], [7.322, 3.128, 24.534], [0.917, 8.378, 24.108], [3.509, 3.174, 20.936], [3.507, 10.13, 23.02], [4.878, 10.13, 24.492], [2.663, 7.001, 18.003], [2.063, 10.128, 24.542], [2.723, 8.252, 19.456], [8.791, 0.099, 16.002], [5.926, 3.562, 17.533], [4.172, 4.399, 18.439], [10.124, 6.628, 24.475], [4.878, 6.629, 24.497], [4.999, 4.348, 15.947], [5.688, 9.653, 20.625], [0.63, 8.981, 15.421], [0.832, 5.796, 20.794], [6.319, 8.602, 14.197], [7.915, 4.838, 19.706], [8.755, 3.128, 23.001], [9.754, 1.485, 20.304], [2.39, 1.38, 22.726], [10.166, 4.876, 22.523], [4.787, 8.352, 19.422], [2.393, 8.381, 22.728], [4.916, 4.882, 22.538], [6.273, 6.012, 20.061], [10.122, 10.133, 24.474], [7.637, 1.377, 22.723], [0.836, 7.682, 20.124], [6.432, 7.431, 18.526], [0.997, 1.489, 14.874], [10.022, 7.324, 13.279], [8.366, 6.787, 18.518], [8.564, 7.868, 15.844], [4.62, 5.339, 13.646], [7.718, 4.377, 17.76], [0.144, 4.583, 17.027], [7.262, 8.576, 20.102], [5.466, 2.453, 12.459], [9.203, 6.363, 20.877], [1.324, 3.27, 13.976], [5.314, 6.747, 17.059], [9.994, 0.031, 13.424], [0.266, 0.056, 16.924], [2.564, 9.87, 18.293], [4.348, 9.082, 16.077], [1.114, 1.469, 19.792], [3.137, 1.278, 19.493]]}, "structure_after_r2SCAN": {"cell_angstrom": [10.5, 10.5, 30.0], "elements": "O O O O O Si Si O O O O O O O Si O O Si O O O Si Si Si Si O O Si O O O Si O Si O O O O O O O Si O O O Si O Si O O Si Si O O Si O Si O O Si Si O O O Si O Si O O Si O Si Hf Hf Hf Hf Hf O O O O Hf O O Hf O Hf Hf Hf O O O O Hf O Hf O O O O O O O O O O O O O O O Hf Hf O Hf O Hf O O O Hf O Hf O O O O Hf O Hf O Hf Hf Hf O O O O O O O O O Hf O O O Ba Ba O Bi O O O Bi O Ba Bi O Ba O Bi", "tags": "111011110011111000011110100010110000011011011000010000010010110001100001212121212122212122111222111222212211211212212212111122111111212212212211111111111111111111", "positions_angstrom": [[4.843, 9.486, 12.048], [2.675, 7.392, 10.491], [2.229, 4.818, 10.242], [6.349, 4.383, 5.937], [7.0, 9.018, 9.409], [6.149, 8.692, 12.593], [1.905, 6.147, 11.184], [5.884, 7.193, 11.916], [3.03, 7.819, 6.289], [0.044, 4.913, 8.667], [9.393, 0.062, 10.264], [9.66, 4.716, 12.462], [8.083, 2.671, 12.254], [6.457, 4.718, 11.59], [3.253, 9.834, 12.193], [4.617, 9.996, 6.457], [5.6, 1.878, 5.943], [1.66, 4.864, 8.723], [2.139, 3.711, 7.691], [2.173, 6.065, 12.754], [7.555, 9.345, 11.905], [6.689, 3.092, 11.58], [2.491, 8.728, 9.615], [7.954, 4.515, 6.201], [6.792, 6.203, 11.025], [3.749, 8.804, 8.638], [10.024, 2.492, 7.623], [2.183, 3.877, 6.07], [6.592, 2.69, 10.031], [4.959, 3.397, 8.016], [2.408, 8.964, 13.218], [9.73, 6.311, 12.066], [3.728, 3.622, 5.64], [8.817, 10.15, 6.337], [9.662, 0.844, 5.605], [1.021, 2.878, 5.475], [1.15, 9.013, 8.636], [3.143, 3.432, 12.616], [6.451, 6.42, 9.466], [2.187, 6.271, 8.128], [0.341, 6.415, 10.916], [3.941, 2.222, 11.941], [5.723, 0.973, 8.416], [9.434, 8.297, 9.906], [2.517, 9.906, 10.715], [6.803, 7.678, 8.488], [1.872, 5.429, 5.662], [10.202, 9.527, 9.119], [5.679, 7.827, 7.319], [3.292, 0.908, 12.593], [5.149, 3.364, 6.388], [10.038, 2.383, 5.995], [9.385, 9.998, 7.838], [8.171, 4.303, 7.816], [5.798, 0.552, 6.834], [4.06, 2.18, 10.287], [9.48, 3.697, 8.564], [8.848, 3.365, 5.455], [0.224, 2.369, 12.233], [4.233, 8.568, 7.124], [8.246, 9.32, 10.437], [8.29, 6.579, 11.383], [7.244, 10.468, 6.454], [8.555, 5.945, 5.684], [9.135, 7.288, 6.404], [9.289, 3.293, 10.108], [5.264, 2.313, 9.19], [8.223, 7.359, 7.763], [0.26, 7.228, 6.581], [1.817, 6.752, 6.617], [8.934, 8.699, 5.602], [9.52, 3.264, 11.715], [1.067, 1.514, 23.988], [1.433, 7.401, 14.425], [3.661, 3.265, 22.903], [9.421, 8.416, 19.788], [8.91, 6.765, 22.879], [9.031, 3.408, 20.682], [2.545, 5.013, 22.607], [6.836, 9.211, 17.213], [7.79, 5.016, 22.595], [4.78, 4.856, 20.253], [5.032, 3.269, 24.376], [7.474, 10.259, 24.413], [6.326, 1.513, 23.999], [9.306, 10.291, 20.739], [3.662, 6.766, 22.9], [7.599, 0.55, 17.498], [8.908, 10.264, 22.878], [2.219, 3.262, 24.424], [0.691, 5.025, 19.066], [6.266, 0.662, 19.21], [3.211, 6.457, 20.68], [6.327, 5.014, 23.996], [10.276, 3.264, 24.354], [1.071, 5.012, 23.99], [9.826, 9.21, 18.053], [6.401, 1.894, 16.737], [0.314, 6.219, 15.686], [5.072, 1.521, 22.417], [5.072, 8.515, 22.416], [7.475, 6.765, 24.41], [2.217, 6.765, 24.416], [2.248, 4.296, 16.336], [7.791, 8.514, 22.592], [10.319, 1.518, 22.398], [9.154, 1.478, 18.376], [3.211, 6.887, 15.164], [10.319, 8.518, 22.4], [6.392, 3.729, 19.615], [3.687, 10.289, 20.73], [6.328, 8.512, 23.994], [3.7, 5.712, 16.84], [7.475, 3.266, 24.412], [1.071, 8.516, 23.987], [3.659, 3.292, 20.81], [3.66, 10.268, 22.899], [5.031, 10.268, 24.371], [2.843, 7.166, 17.917], [2.216, 10.265, 24.42], [2.848, 8.42, 19.374], [8.923, 0.172, 15.883], [6.11, 3.689, 17.457], [4.294, 4.476, 18.354], [10.278, 6.766, 24.354], [5.031, 6.766, 24.376], [5.177, 4.504, 15.883], [5.822, 9.861, 20.504], [0.728, 9.003, 15.371], [0.989, 5.937, 20.692], [6.303, 8.548, 14.147], [8.055, 5.001, 19.628], [8.908, 3.265, 22.88], [9.901, 1.628, 20.198], [2.543, 1.517, 22.604], [10.319, 5.013, 22.402], [4.91, 8.546, 19.317], [2.546, 8.518, 22.606], [5.069, 5.019, 22.417], [6.393, 6.17, 19.991], [10.275, 10.27, 24.353], [7.79, 1.514, 22.601], [0.969, 7.815, 20.017], [6.54, 7.587, 18.473], [1.148, 1.513, 14.812], [10.057, 7.328, 13.259], [8.468, 6.919, 18.443], [8.659, 7.897, 15.814], [4.664, 5.403, 13.612], [7.913, 4.485, 17.682], [0.296, 4.569, 16.988], [7.392, 8.776, 19.998], [5.501, 2.433, 12.439], [9.346, 6.494, 20.761], [1.386, 3.307, 13.946], [5.433, 6.862, 17.015], [10.138, 0.022, 13.392], [0.394, 0.13, 16.863], [2.64, 10.011, 18.2], [4.427, 9.153, 16.064], [1.253, 1.69, 19.672], [3.276, 1.473, 19.384]]}, "run_times": ["melt and quench of 2 cells with the learned potential PET-MAD, 64 runs (162 atoms): 2,281 to 5,493 s each on 4 vCPUs (AMD EPYC, Intel Xeon).", "r²SCAN relaxation, 128 runs (162 atoms): 98 to 1,058 s each on 16 vCPUs (AMD EPYC, Intel Xeon).", "HSE06 single point, 4 runs (162 atoms): 398 to 1,083 s each on 16 vCPUs (AMD EPYC, Intel Xeon)."]}